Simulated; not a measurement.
{"formula": "YScIn2", "space_group": "Pmmm", "property": "altermagnetism and spin splitting", "method": {"name": "r²SCAN", "program": "dft", "known_error": "Its classing of a given order agreed with a second analysis for all 137 antiferromagnets in our tests, so it is as sure as the calculated order and structure."}, "notes": ["The remaining notes are on the crystal's structure and ground state.", "r²SCAN can give a metal moments that are too large, or that the real one lacks, and can choose the wrong order."], "caution": "The crystal's structure or ground state is in some doubt; see the notes after the results.", "values": {"is_altermagnet": false, "largest_spin_moment_within_a_sphere_μB": 0.32}, "structure": {"cell": {"a": 3.314, "b": 4.334, "c": 6.776}, "sites": [["Y", "1a", 0, 0, 0], ["Sc", "1c", 0, 0, 0.5], ["In", "2t", 0.5, 0.5, 0.2692]], "relaxed_in": "r²SCAN", "starting_structure": "a calculated one from the Alexandria database"}, "ground_state": {"method": "r²SCAN", "program": "dft", "energy_above_hull_meV_per_atom": 15, "magnetic_order": "antiferromagnetic"}, "notes_on_the_results": {"notes": ["In the calculated order, spins are parallel out to 3.39 Å, and opposed in all of the Sc–Sc pairs at 4.33 Å and in all of the Y–Y pairs at 4.33 Å. The real crystal's pattern can be another.", "It isn't an altermagnet, since a translation takes one spin's atoms to the other's, which makes the two spins' bands the same at every k-point. None of the orders that were searched is one.", "The remaining notes are on the crystal's structure and ground state.", "Learned potentials relaxed some other structures of this formula and put them higher, and DFT didn't calculate them, so one may still be lower."]}}